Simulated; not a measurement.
{"property": "hyperfine couplings of a paramagnetic defect, as ESR and ENDOR would see them", "host": "monoclinic HfO₂", "formula": "HfO2", "defect": "C on a site of O next to Ta on a site of Hf", "symbol": "C_O–Ta_Hf", "charge": 0, "spin_S": "1/2", "lies_on": "site 1 of O's 2 kinds (4 Hf at a mean 2.20 Å in the crystal)", "method": "Every coupling is calculated by DFT, and not measured, in the plane-wave PAW program VASP 6.6.1 (a patched build), with the tensors as in Szász, Hornos, Marsman and Gali (Phys. Rev. B 88, 075202). Each is under its method's name: the screened hybrid HSE06; DD-PBE0, an unscreened hybrid with a share of 1/ε∞ = 0.22 of exact exchange (with ε∞ from r²SCAN in our DFT code); the meta-GGA r²SCAN; or the GGA PBEsol. With less exact exchange a trapped carrier tends to spread further. The cell has 144 sites, on r²SCAN's lattice from our DFT code, with the Γ point alone, a cutoff of 400 eV and the PAW files C, Hf_sv, O and Ta_sv_GW. The starting structure and the spin came from an earlier search over sites, shapes and spins, in r²SCAN and HSE06 in our DFT code. HSE06 relaxed it at that spin, aiming at forces under 0.05 eV/Å. Each method was then made self-consistent at that one structure and spin, from HSE06's orbitals. The contact term includes VASP's perturbative term for the core's polarisation at C and O, which VASP finds with a GGA's potential in every method. It leaves out the frozen core's polarisation at Hf and Ta. No quadrupole coupling is given for Ta and Hf, as the field gradient there depends too much on the PAW file or on spin–orbit coupling. The calculation is scalar-relativistic, with no spin–orbit coupling, and so has no g shift and no orbital term. It has no vibrations either. Nuclear spins, moments and abundances are from EasySpin's table, after Stone (IAEA INDC(NDS)-0658 and 0650).", "lab_check": "For transition-metal guests' own nuclei, the method missed its check against 28 measured couplings: HSE06's median error in a coupling's size was 39%, with 8 within 30%. DD-PBE0's was 39%, r²SCAN's 51% and PBEsol's 48%. Even the 16 d³ and d⁵ ions of V to Fe, which have little orbital moment, were all too small in size in HSE06, by 30 to 57%. The 5 d⁷ and d⁸ ions of Co, Ni and Cu, whose orbital term is left out, were all too large, by 15 to 216%. For nuclei other than transition-metal guests' own, the method passed its check against 73 measured couplings of 45 centres: HSE06's median error in a coupling's size was 7%, with 65 within 30%. DD-PBE0's was 7%, r²SCAN's 10% and PBEsol's 19%. HSE06's median error in 16 measured quadrupole couplings' sizes was 8%, and 58 of 71 centres had the point group of their source's model. Signs weren't checked, and many of the measured values were read from abstracts or from others' tables. Another 8 measured centres have no finished calculation.", "known_error": "In tests in HSE06 on a few centres, the largest coupling of the atom with the most spin changed by up to 7% in a cell twice as large (5 centres, in SiC, AlN, Si₃N₄ and HfO₂), by up to 3% with a higher cutoff and finer grids (9 centres), and by under 1% when relaxed further (10). In the first two of those tests, weaker couplings changed by up to 11% and 6%. All of those were at the Γ point. For five more centres in smaller cells of InGaZnO₄, In₂O₃ and ZnO, three of them at a mean-value point, the higher cutoff and finer grids changed none by over 4%. In narrower gaps the spin reaches further, and the errors are larger: for Se⁺ in Si, in PBEsol, 512 sites on a mesh changed the nearest Si's coupling by about 20%, and a weaker one by over a factor of two. Each PAW file was tested on a few small radicals or free ions, against all-electron X2C in PySCF in the same functional, with the coupling's operator by our own code. Each isotope below has VASP's error in a for the worst test with s-like spin, and for the worst with pure p or d spin, whose a comes from polarisation alone, where there was such a test. Those errors are percentages of the all-electron HSE06 value, and a positive one lies on the side away from zero. With p or d spin, much of r²SCAN's and PBEsol's difference from HSE06 in a is this error in the core's treatment, so b and the atoms' spins compare the functionals more fairly. The field gradients weren't tested in that way. Quadrupole couplings of B, Zn, Ga, Ge and In may be somewhat off. Searching 61 defects again, with three times the random moves, found a lower state at 7 of their 183 stable charges (4%).", "definitions": "Couplings are for H = S·A·I, with the state's whole spin S, and include the sign of the isotope's magnetic moment. The isotropic part a is the contact term. The axial part b is half of the dipolar principal value of largest size, so an axial tensor has a + 2b along its axis and a − b across it. At g = 2, 28.0 MHz splits a line by 1 mT. Vzz is the electric field gradient's principal value of largest size, and η is |Vxx − Vyy|/|Vzz|. In the methods other than HSE06, b and Vzz are from the principal values whose axes lie nearest to HSE06's. An atom's spin is the net spin, in electrons, of all the space that is nearer to it than to any other atom, so a vacancy's is shared among its neighbours. The parts by angular momentum are those within its PAW sphere, which misses much of a diffuse orbital and can take in some of a neighbour's. Places are in Å from the defect's middle. They and the axes are in the Cartesian frame of the primitive cell below. A small v is a vacancy.", "notes": ["In the search this charge was never the lowest, at any Fermi level in the gap, so it would be seen only out of equilibrium, as after light or irradiation.", "No a is given in r²SCAN for Ta. In the other methods it may be well off too, through the PAW file. "], "structure_in_HSE06": {"in_words": "One C lies on a 4-fold site of O, with 1 Ta at 2.03 Å, 3 Hf at 2.25 to 2.34 Å and 7 O at 2.53 to 2.90 Å. One Ta lies on a 7-fold site of Hf, with 6 O at 1.96 to 2.26 Å and 1 C at 2.03 Å. Those two atoms are 2.03 Å apart.", "atoms_as_element_x_y_z_spin": ["C -0.26 -0.72 -0.66 0.69", "Ta 0.26 0.72 0.66 -0.01", "O 1.41 2.14 -0.04 0.00", "O 1.94 -0.37 0.95 0.01", "O -1.27 1.76 1.60 0.00", "O 0.98 1.30 2.58 0.00", "O -0.86 1.72 -0.96 0.06", "Hf -1.96 -1.89 0.23 0.02", "O -0.80 -0.85 1.90 0.03", "Hf 0.68 -2.34 -1.97 0.00", "Hf -1.54 0.22 -2.39 0.07", "O -2.73 -1.26 -1.66 0.01", "O 0.03 -0.89 -3.39 0.02", "O -0.88 -3.49 -0.98 0.01", "O 1.43 -2.99 -0.06 0.03", "O 2.46 -1.31 -1.70 0.00"]}, "spin_on_all_atoms_by_element": {"HSE06": {"C": 0.69, "Hf": 0.11, "O": 0.21, "Ta": -0.01}, "DD-PBE0": {"C": 0.69, "Hf": 0.11, "O": 0.21, "Ta": -0.01}, "r²SCAN": {"C": 0.68, "Hf": 0.11, "O": 0.22, "Ta": -0.01}, "PBEsol": {"C": 0.63, "Hf": 0.11, "O": 0.26, "Ta": 0.0}}, "isotopes": {"¹³C": {"I": "1/2", "γ/2π_MHz/T": 10.708, "natural_abundance_percent": 1.07, "tests_on_radicals": {"with s-like spin": {"all_electron_a_in_HSE06_MHz": 288, "VASP's_error_percent": {"HSE06": 1, "r²SCAN": 9, "PBEsol": 5}}, "with pure p spin": {"all_electron_a_in_HSE06_MHz": 83.2, "VASP's_error_percent": {"HSE06": 5, "r²SCAN": 40, "PBEsol": 19}}, "VASP's_error_in_b_in_HSE06_percent": 3}}, "¹⁸¹Ta": {"I": "7/2", "γ/2π_MHz/T": 5.163, "Q_barn": 3.17, "natural_abundance_percent": 99.988, "tests_on_radicals": {"with pure d spin": {"all_electron_a_in_HSE06_MHz": -978, "VASP's_error_percent": {"HSE06": 28, "r²SCAN": 41, "PBEsol": 19}}}}, "¹⁷⁷Hf": {"I": "7/2", "γ/2π_MHz/T": 1.728, "Q_barn": 3.37, "natural_abundance_percent": 18.6, "tests_on_radicals": {"with pure d spin": "none", "with s-like spin": {"all_electron_a_in_HSE06_MHz": 511, "VASP's_error_percent": {"HSE06": 10, "r²SCAN": 10, "PBEsol": 12}}, "VASP's_error_in_b_in_HSE06_percent": -7}}, "¹⁷O": {"I": "5/2", "γ/2π_MHz/T": -5.774, "Q_barn": -0.0256, "natural_abundance_percent": 0.038, "tests_on_radicals": {"with s-like spin": {"all_electron_a_in_HSE06_MHz": -275, "VASP's_error_percent": {"HSE06": 3, "r²SCAN": 15, "PBEsol": 6}}, "with pure p spin": {"all_electron_a_in_HSE06_MHz": -58.8, "VASP's_error_percent": {"HSE06": 5, "r²SCAN": 69, "PBEsol": 19}}, "VASP's_error_in_b_in_HSE06_percent": 2}}}, "about_the_shells": "No symmetry was imposed on the runs. The approximate point group has those of the crystal's operations that keep the nearby atoms within 0.07 Å (0.2 Å in a flexible network, if its bonds match), and the main spins and their couplings within 15%, in HSE06 or on a mesh if one was run. Spins and tensors are averaged over it, since the supercell and its k-point often have less symmetry than the defect. Where they split like nuclei by more than that, the group found is too low. A shell is the nuclei of one element that lie about as far from the defect's middle and whose principal values match within about 5% of the largest, by symmetry or by chance. Its values are their mean, and its place, neighbours and axis are those of one of them. Only the defect's own atoms, those with the most spin and the most strongly coupled are given, and none that lies nearly as close to the defect's image in the next cell. The values are for one frozen structure, whose spin can be gathered on fewer atoms than ESR finds. A real centre that hops or tunnels between like distortions shows their average, and one on another of the host's sites may differ.", "approximate_point_group": "C1", "shells": [{"nucleus": "¹³C", "count": 1, "role": "the defect's own and the one with the most spin in HSE06", "place_Å": "-0.26 -0.72 -0.66", "neighbours": "1 Ta at 2.03 Å and 3 Hf at 2.25 to 2.34 Å", "spin_on_each_atom": {"HSE06": 0.692, "DD-PBE0": 0.688, "r²SCAN": 0.68, "PBEsol": 0.628}, "spin_in_its_sphere_in_HSE06": {"s": 0.016, "p": 0.337}, "isotropic_a_MHz": {"HSE06": 29.2, "DD-PBE0": 28.0, "r²SCAN": 79.5, "PBEsol": 31.3}, "core's_part_of_a_in_HSE06_MHz": -67.9, "axial_b_MHz": {"HSE06": 57.6, "DD-PBE0": 57.4, "r²SCAN": 58.9, "PBEsol": 52.1}, "principal_values_in_HSE06_MHz": [144, -29.9, -26.9], "axis_of_b_in_HSE06": "-0.27 0.70 -0.66"}, {"nucleus": "¹⁸¹Ta", "count": 1, "role": "the defect's own", "place_Å": "0.26 0.72 0.66", "from_the_nearest_atom_with_the_most_spin_Å": 2.03, "neighbours": "6 O at 1.96 to 2.26 Å and 1 C at 2.03 Å", "spin_on_each_atom": {"HSE06": -0.009, "DD-PBE0": -0.008, "r²SCAN": -0.008, "PBEsol": -0.001}, "spin_in_its_sphere_in_HSE06": {"s": -0.017, "d": -0.012, "f": 0.005}, "isotropic_a_MHz": {"HSE06": -66.2, "DD-PBE0": -65.4, "PBEsol": -59.1}, "axial_b_MHz": {"HSE06": 3.83, "DD-PBE0": 3.87, "r²SCAN": 3.45, "PBEsol": 4.0}, "principal_values_in_HSE06_MHz": [-72.2, -67.9, -58.5], "axis_of_b_in_HSE06": "-0.02 0.98 -0.18"}, {"nucleus": "¹⁷⁷Hf", "count": 1, "place_Å": "-1.54 0.22 -2.39", "from_the_nearest_atom_with_the_most_spin_Å": 2.34, "neighbours": "6 O at 2.03 to 2.25 Å and 1 C at 2.34 Å", "spin_on_each_atom": {"HSE06": 0.074, "DD-PBE0": 0.073, "r²SCAN": 0.072, "PBEsol": 0.068}, "spin_in_its_sphere_in_HSE06": {"s": 0.002, "p": 0.007, "d": 0.055}, "isotropic_a_MHz": {"HSE06": 87.2, "DD-PBE0": 85.8, "r²SCAN": 82.4, "PBEsol": 68.4}, "axial_b_MHz": {"HSE06": 13.3, "DD-PBE0": 13.3, "r²SCAN": 13.0, "PBEsol": 12.6}, "principal_values_in_HSE06_MHz": [114, 74.8, 72.9], "axis_of_b_in_HSE06": "0.60 -0.39 0.70"}, {"nucleus": "¹⁷O", "count": 1, "place_Å": "-0.86 1.72 -0.96", "from_the_nearest_atom_with_the_most_spin_Å": 2.53, "neighbours": "3 Hf at 2.14 to 2.24 Å and 1 Ta at 2.22 Å", "spin_on_each_atom": {"HSE06": 0.061, "DD-PBE0": 0.062, "r²SCAN": 0.062, "PBEsol": 0.068}, "spin_in_its_sphere_in_HSE06": {"s": 0.003, "p": 0.047}, "isotropic_a_MHz": {"HSE06": -27.4, "DD-PBE0": -26.8, "r²SCAN": -29.7, "PBEsol": -21.7}, "core's_part_of_a_in_HSE06_MHz": 7.75, "axial_b_MHz": {"HSE06": -9.98, "DD-PBE0": -10.0, "r²SCAN": -10.2, "PBEsol": -10.5}, "principal_values_in_HSE06_MHz": [-47.3, -17.7, -17.1], "axis_of_b_in_HSE06": "-0.39 0.90 -0.19", "quadrupole_coupling_eQVzz/h_MHz": {"HSE06": -1.46, "DD-PBE0": -1.47, "r²SCAN": -1.45, "PBEsol": -1.6}, "η_in_HSE06": 0.58}, {"nucleus": "¹⁷⁷Hf", "count": 1, "place_Å": "-1.96 -1.89 0.23", "from_the_nearest_atom_with_the_most_spin_Å": 2.25, "neighbours": "6 O at 2.03 to 2.29 Å and 1 C at 2.25 Å", "spin_on_each_atom": {"HSE06": 0.023, "DD-PBE0": 0.024, "r²SCAN": 0.022, "PBEsol": 0.025}, "spin_in_its_sphere_in_HSE06": {"s": 0.001, "p": 0.002, "d": 0.014}, "isotropic_a_MHz": {"HSE06": 33.2, "DD-PBE0": 33.1, "r²SCAN": 28.8, "PBEsol": 30.7}, "axial_b_MHz": {"HSE06": 4.89, "DD-PBE0": 4.91, "r²SCAN": 4.8, "PBEsol": 4.83}, "principal_values_in_HSE06_MHz": [43.0, 29.3, 27.3], "axis_of_b_in_HSE06": "0.94 0.23 -0.26"}, {"nucleus": "¹⁷O", "count": 1, "place_Å": "-0.80 -0.85 1.90", "from_the_nearest_atom_with_the_most_spin_Å": 2.62, "neighbours": "3 Hf at 2.13 to 2.29 Å and 1 Ta at 2.26 Å", "spin_on_each_atom": {"HSE06": 0.029, "DD-PBE0": 0.029, "r²SCAN": 0.031, "PBEsol": 0.035}, "spin_in_its_sphere_in_HSE06": {"s": 0.002, "p": 0.022}, "isotropic_a_MHz": {"HSE06": -15.7, "DD-PBE0": -15.5, "r²SCAN": -17.4, "PBEsol": -14.0}, "core's_part_of_a_in_HSE06_MHz": 3.46, "axial_b_MHz": {"HSE06": -4.65, "DD-PBE0": -4.7, "r²SCAN": -5.08, "PBEsol": -5.29}, "principal_values_in_HSE06_MHz": [-25.0, -11.2, -10.9], "axis_of_b_in_HSE06": "-0.41 0.23 0.88", "quadrupole_coupling_eQVzz/h_MHz": {"HSE06": -1.56, "DD-PBE0": -1.55, "r²SCAN": -1.51, "PBEsol": -1.48}, "η_in_HSE06": 0.51}, {"nucleus": "¹⁷O", "count": 1, "place_Å": "1.43 -2.99 -0.06", "from_the_nearest_atom_with_the_most_spin_Å": 2.9, "neighbours": "3 Hf at 2.04 to 2.15 Å", "spin_on_each_atom": {"HSE06": 0.028, "DD-PBE0": 0.028, "r²SCAN": 0.029, "PBEsol": 0.032}, "spin_in_its_sphere_in_HSE06": {"s": 0.001, "p": 0.02}, "isotropic_a_MHz": {"HSE06": -8.65, "DD-PBE0": -8.44, "r²SCAN": -10.0, "PBEsol": -6.77}, "core's_part_of_a_in_HSE06_MHz": 3.24, "axial_b_MHz": {"HSE06": -4.17, "DD-PBE0": -4.21, "r²SCAN": -4.49, "PBEsol": -4.58}, "principal_values_in_HSE06_MHz": [-17.0, -4.54, -4.41], "axis_of_b_in_HSE06": "-0.63 0.77 0.03", "quadrupole_coupling_eQVzz/h_MHz": {"HSE06": -0.69, "DD-PBE0": -0.66, "r²SCAN": -0.56, "PBEsol": -0.55}, "η_in_HSE06": 0.48}, {"nucleus": "¹⁷O", "count": 1, "place_Å": "0.03 -0.89 -3.39", "from_the_nearest_atom_with_the_most_spin_Å": 2.75, "neighbours": "4 Hf at 2.14 to 2.23 Å", "spin_on_each_atom": {"HSE06": 0.018, "DD-PBE0": 0.019, "r²SCAN": 0.02, "PBEsol": 0.024}, "spin_in_its_sphere_in_HSE06": {"s": 0.001, "p": 0.013}, "isotropic_a_MHz": {"HSE06": -5.29, "DD-PBE0": -5.17, "r²SCAN": -6.31, "PBEsol": -4.23}, "core's_part_of_a_in_HSE06_MHz": 2.23, "axial_b_MHz": {"HSE06": -3.12, "DD-PBE0": -3.17, "r²SCAN": -3.41, "PBEsol": -3.74}, "principal_values_in_HSE06_MHz": [-11.5, -2.26, -2.07], "axis_of_b_in_HSE06": "0.25 0.00 0.97", "quadrupole_coupling_eQVzz/h_MHz": {"HSE06": -0.72, "DD-PBE0": -0.71, "r²SCAN": -0.69, "PBEsol": -0.63}, "η_in_HSE06": 0.41}], "agreement_between_methods": {"about": "Each is against HSE06. The overlap is 1 − Σ|s − s′|/Σ(|s| + |s′|) over all atoms, and is 1 where their spins are the same. The counts and the mean are over the shells above that have a principal value of 5 MHz or more in HSE06, and the mean is of the changes' sizes, in the principal value whose axis lies nearest to that of HSE06's largest. DD-PBE0 has nearly HSE06's share of exact exchange in this host, so their agreement is little test.", "DD-PBE0": {"overlap_of_the_atoms'_spins": 0.99, "shells_with_the_same_sign_of_a": "8 of 8", "same_strongest_shell": true, "mean_change_in_the_largest_principal_value_percent": 1}, "r²SCAN": {"overlap_of_the_atoms'_spins": 0.98, "shells_with_the_same_sign_of_a": "7 of 7", "same_strongest_shell": true, "mean_change_in_the_largest_principal_value_percent": 13}, "PBEsol": {"overlap_of_the_atoms'_spins": 0.93, "shells_with_the_same_sign_of_a": "8 of 8", "same_strongest_shell": true, "mean_change_in_the_largest_principal_value_percent": 7}}, "host_crystal": {"space_group": "P2_1/c", "primitive_cell_Å": ["5.1136 0.0000 -0.0068", "0.0000 5.1816 0.0000", "-0.8647 0.0000 5.2237"], "supercell_matrix": [[-1, 2, -1], [1, 2, 1], [2, -1, -1]], "nearest_image_Å": 12.4}, "run_times": ["a rough start in PBEsol or PBEsol+U, an HSE06 relaxation, and the couplings in HSE06 and then in the three other methods, in VASP (144 atoms): 8,328 s on 16 vCPUs (AMD EPYC)."]}